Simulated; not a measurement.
{"formula": "Ca2PtIrO6", "space_group": "C2/m", "property": "band gap and magnetic moments under pressure", "method": {"name": "r²SCAN, from cells of slightly less and more volume with the shape and atoms relaxed, at 0 K", "program": "The DFT code (and the DFT code for the ground state's spin–orbit coupling)", "known_error": "In our tests of r²SCAN on nine mostly stiff crystals without moments, the gap's dE/d ln V was on average 1.0 eV from the measured one and its dE/dP 7 meV per GPa, though a soft crystal's error per GPa can be many times that, and those tests say nothing of a magnet's slopes."}, "notes": ["The slopes leave out spin–orbit coupling, which can change them.", "The remaining notes are on the crystal's structure and ground state.", "The magnetic orders were compared without spin–orbit coupling, which is strong on Ir, and can change which is lowest.", "r²SCAN can choose the wrong magnetic order, or give one to a crystal that really has none."], "caution": "Some of these results are doubtful; see the notes after them.", "structure": {"cell": {"a": 9.856, "b": 3.161, "c": 7.297, "beta": 90.15}, "sites": [["Ca", "4i", 0.2482, 0, 0.2546], ["Pt", "2a", 0, 0, 0], ["Ir", "2c", 0, 0, 0.5], ["O", "4i", 0.0807, 0, 0.7463], ["O", "4i", 0.3712, 0, 0.9552], ["O", "4i", 0.3744, 0, 0.5511]], "relaxed_in": "r²SCAN", "starting_structure": "a calculated one from the Materials Project"}, "values": {"gap_slope_with_pressure_meV_per_GPa": -1.9, "gap_slope_with_log_volume_eV": 0.33, "least_direct_gap_slope_with_log_volume_eV": 0.25, "log_moment_slope_with_log_volume": 0.25, "hydrostatic_bulk_modulus_GPa": 173}, "ground_state": {"method": "r²SCAN", "program": "The DFT code, and the DFT code for spin–orbit coupling, in r²SCAN's locally collinear form", "energy_above_hull_meV_per_atom": 5, "band_gap_eV": 0.28, "band_gap_with_spin_orbit_eV": 0.35, "magnetic_order": "antiferromagnetic"}, "notes_on_the_results": {"notes": ["With 1% less and more volume (steps of 0.01 in ln V), and the shape and atoms relaxed, in the same magnetic order, the pressure changes by +1.77 and −1.69 GPa, which is a bulk modulus of 173 GPa. Each 1% of volume changes a by 0.46%, b by 0.27% and c by 0.27%, and the angles too.", "The r²SCAN gap changes by −3 meV when squeezed and by +3 meV when stretched, so dE/d ln V is 0.33 eV and dE/dP is −1.9 meV per GPa.", "The least direct gap changes by −3 meV when squeezed and by +2 meV when stretched, so its dE/d ln V is 0.25 eV and its dE/dP is −1.4 meV per GPa.", "The integral of the spin density's size, which is 0.10 μB per atom, changes by −0.25% when squeezed and by +0.25% when stretched, so d ln m/d ln V is 0.25.", "A slope of under 1 eV in the volume is within the method's error, so even its sign is unsure.", "The remaining notes are on the crystal's structure and ground state.", "Without a U, the gap in r²SCAN of a compound with moments on an open d shell can be several times too narrow.", "The two runs' gaps are 0.35 eV with the coupling and 0.30 eV without it. The gap with the coupling is given as it stands, so its difference from the ground state's own gap includes the change of PAW data. The spins' common axis was held where it started, and another may be lower in energy.", "With spin–orbit coupling, Ir's spin density can point many ways within each atom, and r²SCAN has no unique form for that. The run with it takes the locally collinear form, which follows the spin's direction at each point. The gap and Ir's spin can depend strongly on that choice, and on the code. The projected form, which is the DFT code's default and takes only the spin along one axis, tends to give narrower gaps, and the multicollinear form wider ones. None is known to be the most accurate."]}, "run_times": {"this_property": ["r²SCAN relaxation in a fixed cell, 9 runs (40 atoms, 96 k-points, spin-polarised): from 1.9 min (1 step) to 3.9 min (6 steps) on 16 vCPUs (AMD EPYC), summing to 27 min.", "r²SCAN single point with band energies, 3 runs (40 atoms, 96 k-points, spin-polarised): from 3.2 min (bands at 202 k-points) to 3.6 min (bands at 206 k-points) on 16 vCPUs (AMD EPYC), summing to 10 min.", "Together these used 10 vCPU-hours."]}}